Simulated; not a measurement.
{"formula": "TiSbO3Cl", "space_group": "C2/m", "property": "refractive index and optical absorption", "method": {"name": "r²SCAN+rVV10 by independent particles, moved to HSE06's gap, without excitons, local fields, phonons or spin–orbit coupling", "program": "dft", "known_error": "In our tests on 54 crystals with direct gaps over 1.2 eV, it missed the refractive index measured below the gap by 3% on average, while Abbe numbers were about a quarter too high, and absorption near the edge was often only half the measured."}, "notes": ["Local fields would lower the index and the absorption most for light polarised perpendicular to its layers. In our tests on four layered semiconductors, that index less the one within the layers was 0.2 to 0.6 too high, so a large birefringence may be half the real one, and a small one many times too small or of the wrong sign. If p, d or f levels of Sb form a band edge, spin–orbit coupling mixes them, which can brighten a weak or forbidden transition, though not one that parity forbids, and can shrink the spread between polarisations.", "The onsets share the error of HSE06's gap. In our tests on 25 oxides of early transition metals to which it gave 2 to 4 eV, HSE06 missed the measured gap, mostly an edge of absorption, by 0.4 eV on average, and was usually too wide.", "Coordinates of k are in the reciprocal axes of the conventional cell.", "The remaining notes are on the crystal's structure and ground state.", "The gap in r²SCAN+rVV10 is typically 20 to 30% too narrow, by our tests."], "values": {"refractive_index_at_long_wavelengths": 2.35, "electronic_permittivity": 5.51, "refractive_index_at_589_nm": 2.49, "refractive_index_at_589_nm_by_polarisation": {"at 37° from c": 2.28, "along b": 2.54, "at 18° from a": 2.63}, "birefringence_at_long_wavelengths": 0.281, "birefringence_at_589_nm": 0.343, "abbe_number": 11, "onset_of_direct_absorption_at_1_per_μm_eV": 3.03, "onset_above_band_gap_eV": 0.28, "onset_of_direct_absorption_at_10_per_μm_eV": 3.32, "direct_absorption_at_589_nm_per_μm": 0, "efficiency_of_an_ideal_solar_cell_0.5_μm_thick_by_direct_absorption_percent": 3.8}, "structure": {"cell": {"a": 9.572, "b": 3.788, "c": 10.782, "beta": 108.34}, "sites": [["Ti", "4i", 0.1231, 0, 0.4345], ["Sb", "4i", 0.2585, 0, 0.7849], ["O", "4i", 0.0844, 0, 0.6176], ["O", "4i", 0.1787, 0, 0.2835], ["O", "4i", 0.3366, 0, 0.5556], ["Cl", "4i", 0.4053, 0, 0.1238]], "relaxed_in": "r²SCAN+rVV10", "starting_structure": "a calculated one, made by putting other elements into a structure from the Materials Project or the Crystallography Open Database and relaxing it with the learned potential PET-OMat"}, "ground_state": {"method": "r²SCAN+rVV10", "program": "dft", "energy_above_hull_meV_per_atom": 29, "magnetic_order": "none"}, "notes_on_the_results": {"notes": ["Every transition is moved up by 0.85 eV, which makes the least direct gap 3.03 eV, as in HSE06. The band gap in HSE06 is 2.75 eV, and without phonons nothing is absorbed between the two.", "The transition across r²SCAN+rVV10's least direct gap, at a point near k = (0.92, 0, 0.08), is weak: its Kane energy 2|p|²/m is 0.45 eV, as a mean over polarisations. The first transition at that point whose mean Kane energy is 1 eV or more lies 1.13 eV higher.", "Some polarisation reaches 1 per μm at 3.03 eV, and at 3.23 eV all of them do, a spread of 0.21 eV. The first polarisation lies along b and the last nearly perpendicular to the ab plane, 90° apart.", "Up to 10 eV, the mean ε₂, smoothed by 0.1 eV, has peaks of 3.9 at 4.1 eV, 8.6 at 5.7 eV and 6.7 at 7.9 eV.", "Sunlight (AM1.5G) offers 3.5 mA/cm² above the band gap of 2.75 eV, of which a film 500 nm thick on a mirror, with no reflection at its front, absorbs 1.7 by direct transitions. With only the radiative loss of a perfect absorber with that gap, a film's efficiency would be 3.8%."]}, "run_times": {"this_property": ["HSE06 single point with band energies (12 atoms, 54 k-points, bands at 6 k-points): 25 s on 16 vCPUs (AMD EPYC).", "r²SCAN+rVV10 single point with independent-particle optics (12 atoms, 108 k-points, 101 bands, k·p interpolation between the k-points): 83 s on 4 vCPUs (Intel Xeon).", "r²SCAN+rVV10 single point with independent-particle optics (12 atoms, 108 k-points, 1 k-point for the optics, 29 empty bands): 47 s on 4 vCPUs (Intel Xeon).", "Together these used 15 vCPU-minutes."]}}